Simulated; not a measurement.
{"formula": "Cs3LaAc2S6", "space_group": "C2/m", "property": "spin–orbit splittings at the band edges", "method": {"name": "r²SCAN with spin–orbit coupling", "program": "dft", "known_error": "In our tests on 11 semiconductors with no atom heavier than tellurium, r²SCAN's split-off energies were typically 5% under the measured ones (in Carrier and Wei, arXiv:cond-mat/0403409), while its gaps are usually too narrow, and its spin splittings have had only one test against measurement (Sakano et al., arXiv:1205.3005)."}, "notes": ["The bands, and so the gap, were made self-consistent with spin–orbit coupling, with no atom moved.", "The crystal has an inversion, which with time reversal keeps every level twofold, so no band's spins are split.", "Coordinates of k are in the reciprocal axes of the conventional cell.", "The remaining notes are on the crystal's structure and ground state.", "The gap in r²SCAN+rVV10 is typically 20 to 30% too narrow, by our tests."], "structure": {"cell": {"a": 7.63, "b": 13.215, "c": 8.443, "beta": 107.55}, "sites": [["Cs", "2a", 0, 0, 0], ["Cs", "4g", 0, 0.3326, 0], ["La", "2d", 0, 0.5, 0.5], ["Ac", "4h", 0, 0.1666, 0.5], ["S", "4i", 0.2386, 0, 0.6931], ["S", "8j", 0.2272, 0.3371, 0.6927]], "relaxed_in": "r²SCAN+rVV10", "starting_structure": "a calculated one from the Alexandria database"}, "values": {"r²SCAN_gap_without_the_coupling_eV": 2.95, "r²SCAN_gap_with_the_coupling_eV": 2.9, "valence_top_at": "Γ", "conduction_bottom_at": "zone-boundary point k = (0, 1, 0)", "valence_spin_splitting_meV": 0, "valence_spin_splitting_coefficient_α_eV_Å": 0, "conduction_spin_splitting_meV": 0, "conduction_spin_splitting_coefficient_α_eV_Å": 0}, "ground_state": {"method": "r²SCAN+rVV10", "program": "dft", "energy_above_hull_meV_per_atom": 3, "magnetic_order": "none"}, "notes_on_the_results": {"notes": ["Without the coupling, neither edge is a threefold level that lies clear of the other bands, so no split-off energy is given."]}, "run_times": {"this_property": ["r²SCAN single point, 2 runs (12 atoms): 8 s (3×3×3 k-mesh) and 17 s (100 k-points) on 4 vCPUs (AMD EPYC).", "r²SCAN single point with band energies, 3 runs (12 atoms, 3×3×3 k-mesh): from 7 s (bands at 41 k-points) to 27 s (bands at 73 k-points) on 16 vCPUs, summing to 44 s.", "r²SCAN+SOC single point with band energies (12 atoms, 3×3×3 k-mesh, with a search for the band edges over many further k-points): 7.4 min on 16 vCPUs (Intel Xeon).", "Together these used 2.2 vCPU-hours."]}}